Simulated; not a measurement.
{"formula": "SrSnSi3O9", "space_group": "P-6c2", "property": "point defect", "of": {"defect": "N on O's site", "site": ["O", "6k", 0.4157, 0.2852, 0.25]}, "method": {"name": "HSE06 supercell at one k-point, with the atoms held where r²SCAN left them after a search in PBEsol, and corrected for its size", "program": "VASP 6.6.1, with our DFT code for the band gap and the permittivities, and pydefect 0.10.1 for the correction"}, "notes": ["VASP then ran HSE06 on three of the defect's structures and on the perfect cell, with the atoms held. Those are the states that were stable in r²SCAN or might become so, and the hybrid hasn't tested any other charge. The valence-band top is the perfect cell's highest level, moved by r²SCAN's step from its k-point to the true top, and the gap of 5.7 eV is HSE06's by our DFT code. These values leave out spin–orbit coupling, which hardly changes the ground state's gap.", "Only the nearest neighbours are listed, so longer bonds may be left out.", "The remaining notes are on the crystal's structure and ground state.", "The gap in r²SCAN is typically 20 to 30% too narrow, by our tests."], "caution": "Some of these results are doubtful; see the notes after them.", "structure": {"cell": {"a": 6.614, "c": 9.902}, "sites": [["Sr", "2a", 0, 0, 0], ["Sn", "2c", "1/3", "2/3", 0], ["Si", "6k", 0.4379, 0.0497, 0.25], ["O", "6k", 0.4157, 0.2852, 0.25], ["O", "12l", 0.0873, 0.3969, 0.1135]], "relaxed_in": "r²SCAN", "starting_structure": "a guess, made by putting other elements into another crystal's structure, and relaxing or resizing it with learned potentials"}, "values": {"host_band_gap_eV": 5.73, "stable_charges": [0, -1], "further_charges_may_be_stable": true, "transition_levels": [{"charges": "0/-1", "above_valence_band_eV": 2.71, "below_conduction_band_eV": 3.01}]}, "ground_state": {"method": "r²SCAN", "program": "our DFT code", "energy_above_hull_meV_per_atom": 0, "magnetic_order": "none"}, "notes_on_the_results": {"notes": ["Charges from +1 to −1 were calculated, in a supercell of 84 atoms whose images lie 9.9 Å apart. There, at one mean-value k-point, away from Γ, VASP relaxed ten defect structures with PBEsol, and then, with r²SCAN, the best at each charge that the defect held. A relaxation stops, often at its first step in the second functional, once it is predicted to gain under 4 meV more in the first or 8 meV in the second, and that gain is counted. One that runs out of steps may have up to 50 meV left. The size correction (after Kumagai and Oba) uses a static permittivity of 7.2 to 7.6 by axis. Of two sites it is on the one that is lowest at a charge of −1, by 0.27 eV in PBEsol. Its other charges were started only there, and on another site its levels may differ.", "The study in r²SCAN has these doubts. At a charge of +1, but for the move of the valence-band top to HSE06's, holes are bound hardly more deeply than in the perfect crystal, if at all, and may lie on the host. So that charge isn't counted. Whether a charge more positive than 0 is stable isn't known, since that turns on an energy that this method can't give. The hybrid ran only on its structures, so a level beside a charge of +1 isn't settled here either.", "As the Fermi level rises through the gap, the defect's charge goes from 0 to −1. (0/−1) lies 2.71 eV above the valence-band top and 3.01 eV below the conduction-band bottom. No positive state was found to be stable in the gap (though the crossing (+1/0) lies only 0.21 eV inside the valence band).", "Counting from the valence-band top, the study from r²SCAN's energies, in the same gap, has (+1/0) at 0.32 eV; (0/−1) at 2.78 eV. Not all of that study's levels are settled.", "At a charge of −1, it has 2 Si at 1.66 Å, where O had 2 Si at 1.63 Å. At a charge of 0, with one unpaired electron and 77% of the atoms' spin on one N, it has 2 Si at 1.72 Å, where O had 2 Si at 1.63 Å.", "At a charge of +1, HSE06 leaves a force of 1.3 eV/Å, net of any in the perfect cell, on an atom of a localised state that misses being stable by 0.21 eV, so that state might gain up to some tenths of an eV by relaxing.", "HSE06 often makes so wide a gap too narrow, by a few tenths of an eV or, in the widest, by over 2 eV, so levels may lie further from one edge or both than is given, and one just inside the true gap may be missed."], "on_the_method": {"known_error": "Only two deep acceptors' levels were checked, which were 0.06 and 0.13 eV deeper than measured."}}, "run_times": {"this_property": ["Our DFT code, r²SCAN single point (28 atoms, 48 k-points): 28 s on 4 vCPUs (Intel Xeon).", "Our DFT code, HSE06 single point with band energies (28 atoms, 18 k-points, bands at 1 k-point): 35 s on 16 vCPUs (AMD EPYC).", "Our DFT code, r²SCAN single point with band energies (28 atoms, 75 k-points, bands at 4 k-points): 21 s on 4 vCPUs (Intel Xeon).", "Our DFT code, r²SCAN DFPT Γ-point phonons, permittivity and Born charges with their ground state (28 atoms, 48 k-points, further k-points of its own for the field's response): 81 s on 16 vCPUs (AMD EPYC).", "pydefect, finite-size charge corrections, 11 runs: 3 to 4 s each on 4 vCPUs (AMD EPYC), summing to 36 s.", "Its runs, timed or not, include those on the perfect crystal, and the semilocal search for the defect's structures."]}}